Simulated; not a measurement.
{"formula": "Ba(IO3)2·H2O", "space_group": "C2/c", "property": "relaxed structure and ground state", "method": {"name": "optB88-vdW", "program": "VASP 6.6.1", "in_general": "The crystal is relaxed with density functional theory in VASP, a plane-wave PAW code, using optB88-vdW, a nonlocal van der Waals functional, with spin. DFT starts from a learned potential's guess (PET-MAD or PET-OMat) where that lies near the starting structure, and from the starting structure too where the guess goes far. A few collinear magnetic orders are tried wherever a moment survives, and the relaxation keeps the starting symmetry unless such an order lowers it. All this is at 0 K, for perfectly ordered crystals, without zero-point energy, spin–orbit coupling or a Hubbard U. VASP gives the energies, forces and stresses, and our own optimiser moves the atoms and the cell, with the stress corrected for the finite cutoff."}, "structure": {"cell": {"a": 13.206, "b": 7.955, "c": 9.063, "beta": 131.5}, "sites": [["Ba", "4e", 0, 0.1383, 0.25], ["H", "8f", 0.0338, 0.2689, 0.8642], ["I", "8f", 0.1862, 0.4623, 0.6949], ["O", "4e", 0, 0.8011, 0.25], ["O", "8f", 0.0845, 0.3421, 0.0903], ["O", "8f", 0.1452, 0.0528, 0.6338], ["O", "8f", 0.1853, 0.4089, 0.4975]], "relaxed_in": "optB88-vdW", "starting_structure": "a measured one from the Crystallography Open Database", "before_relaxation": {"space_group": "C2/c", "cell": {"a": 13.169, "b": 7.987, "c": 9.048, "beta": 131.23}, "sites": [["Ba", "4e", 0, 0.1412, 0.25], ["H", "8f", 0.0321, 0.26, 0.8604], ["I", "8f", 0.1882, 0.4663, 0.6974], ["O", "4e", 0, 0.8015, 0.25], ["O", "8f", 0.0892, 0.343, 0.0969], ["O", "8f", 0.145, 0.0503, 0.6326], ["O", "8f", 0.1864, 0.4098, 0.5028]]}}, "values": {"volume_Å3_per_atom": 14.86, "density_g_per_cm3": 4.71, "formation_energy_eV_per_atom": -1.181, "band_gap_eV": 3.58, "least_direct_gap_eV": 3.65, "magnetic_order": "none"}, "measured": ["Measured at an unlisted temperature: a = 13.169 Å, b = 7.987 Å, c = 9.048 Å and β = 131.23° (Kellersohn et al., Acta Crystallographica B, 1992; COD 2100756). The relaxed volume is 0.4% smaller. In the measured cell, the relaxed fractional coordinates put every atom within 0.08 Å of its measured place."], "notes_on_the_results": {"notes": ["Relaxed Ba(IO₃)₂·H₂O: space group C2/c, 24 atoms in the primitive cell, 14.86 Å³ per atom, 4.71 g/cm³", "Neighbours: Ba has 11 O at 2.68 to 3.17 Å. H has 1 O at 0.98 Å, and faces 1 O at 1.78 Å (O–H···O 163°). I has 3 O (1 at 1.82, 1 at 1.83 and 1 at 1.85 Å) [IO₃ trigonal pyramid]. O1 has 2 H at 0.98 Å (111° apart) and 1 Ba at 2.68 Å. O2 has 1 H at 1.78 Å on another atom, 1 I at 1.85 Å and 1 Ba at 2.85 Å. O3 has 1 I at 1.82 Å and 2 Ba at 2.72 and 3.13 Å. O4 has 1 I at 1.83 Å and 2 Ba at 2.89 and 3.17 Å.", "Formation energy: −1.181 eV per atom, from bcc Ba (space group Im-3m), H₂ molecules, solid I₂ (space group Cmce) and O₂ molecules.", "Magnetism: no moments survive from a start with parallel spins.", "Band gap (optB88-vdW): 3.58 eV, indirect, from a point near k = (0, 0.5, 0) to the zone-boundary point k = (0.5, 0.5, 0). The least direct gap is 3.65 eV, at a point near k = (0.37, 0.5, 0.01). Here k is in the reciprocal axes of the conventional cell."]}, "run_times": {"this_calculation": ["VASP, optB88-vdW single point, 2 runs (24 atoms): 1.9 min (16 k-points, spin-polarised, light settings) and 2.2 min (4×4×4 k-mesh) on 32 vCPUs (AMD EPYC).", "The learned potential PET-OMat, finite-difference Hessian to precondition DFT's relaxation (24 atoms): 9 s on 4 vCPUs (Intel Xeon).", "VASP, optB88-vdW relaxation (24 atoms, 16 k-points, 4 steps): 2.9 min on 32 vCPUs (AMD EPYC).", "VASP, optB88-vdW single point with band energies (24 atoms, 3×3×3 k-mesh, bands at 99 k-points): 4.0 min on 32 vCPUs (Intel Xeon).", "Together these used 5.9 vCPU-hours."]}}